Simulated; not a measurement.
{"reaction": "[B(OH)₃] + C₃H₄O₄ ⇌ [B(C₃H₃O₄)(OH)₂(H₂O)]", "what": "Exchange of hydroxide, oxide or water for C₃H₄O₄, to give B(III) with 1 × malonate, at a net charge of 0", "ligand": {"name": "malonate", "as_a_neutral_molecule": "C₃H₄O₄", "SMILES_without_its_movable_protons,_and_with_its_donors_numbered": "[O-:1]C(=[O:2])CC([O-:3])=[O:4]"}, "about": "An equilibrium in water at 25 °C and infinite dilution, of the sort that decides what wet etches, cleans and polishes dissolve and keep in solution. A complex here has one central atom, and is given in its lowest form found, with whatever number of bound waters that has. Ions and ligands are crossed to fill series, so many of these species would really precipitate, polymerise or react further, or form too slowly to be seen, and none of that is considered.", "series": ["Exchange of hydroxide, oxide or water for C₃H₄O₄, to give M(III) with 1 × malonate, at a net charge of 0", "Exchange of hydroxide, oxide or water for L, with a charge of 0, to give B(III) with 1 × L, at a net charge of 0", "Exchange of hydroxide, oxide or water for C₃H₄O₄, to give B(III) with n × malonate, at a net charge of 0", "Exchange of hydroxide, oxide or water for C₃H₄O₄, to give B(III) with 1 × malonate, at a net charge of q"], "method": {"solvent": "There are two models of the water, both inside a continuum. The fuller one gives each solute 12 explicit outer waters, beyond any that are bound to its centre. The other has no outer waters. The continuum has no hydrogen bonds, and hydrates small or highly charged ions too weakly, so without outer waters a reaction that neutralises charge is often too favourable by many powers of ten.", "structures": "The learned potential OrbMol-v2, with a cheap continuum and corrections from DFT, searched the number of bound waters, the donors, the protons' places, the shape and the conformation. The lowest forms were then relaxed in B3LYP-D4 by PySCF, in C-PCM water with SMD's radii, with def2-SVP on H to F, def2-TZVP on heavier atoms (less the main groups' f functions), and diffuse functions on N, chalcogens and halogens. They were ranked by their free energy in ωB97M-V, the main method, less 8 kJ/mol for each bound water, which is our estimate of its gain from outer waters. The lowest was given outer waters, as were any close second and any likely form with one or two more bound waters, which may last only among outer ones. The lowest of those was then taken, by that method and the potential's vibrations, or by DFT's own where those were in doubt. It's used in every method. The model with no outer waters uses the form from which that cluster was begun, which needn't be its own lowest. Except under its clusters, a species is described below as it is with no outer waters.", "outer_waters": "The learned potential searched about 250 arrangements of the outer waters on that form, and B3LYP-D4 relaxed the whole of the likeliest cluster in which the solute keeps its protons and ligands. Its vibrations are from one-sided differences of DFT's forces, less the potential's estimate of their anharmonic error. A solute X has the chemical potential of X(H₂O)₁₂, less that of (H₂O)₁₂ at a twelfth of the liquid's concentration. One minimum so stands for the liquid's many arrangements. Bound waters may come off as it relaxes, which leaves more than 12 outer ones, and those further ones are subtracted at water's own chemical potential. The solute's conformation isn't searched again among the waters, so it may keep an inner hydrogen bond that they would really open. A free ligand, or an ion with only water's ligands, usually has the mean of two or three independent searches. Any CCSD(T) value with outer waters is ωB97M-V's, plus what CCSD(T) changes in the reaction without them, in which each proton is for this counted as H₃O⁺ less H₂O. There is none if a species has another form among the waters.", "free_energies": "All methods share the terms for nuclear motion: a rigid rotor with B3LYP-D4's unscaled harmonic vibrations, from differences of its forces, with Grimme's free-rotor entropy for modes under about 100 cm⁻¹. Small imaginary wavenumbers, which waters' nearly free turns often give, count as real. The terms include the spin's multiplicity and the symmetry number, which for a complex and its clusters is that of its donors on the nearest ideal polyhedron, halved if it's chiral and its ligand isn't. A linear complex has the whole molecule's, if that is larger. Other forms, conformers and orbital degeneracy aren't counted. Solutes are at 1 mol/L, and water is the pure liquid.", "open_forms": "Where one of the free ligand's lowest forms was closed by a hydrogen bond from an acidic OH, its open conformers were searched too, and the lowest was also given outer waters, unless it lay far higher.", "energies": "Final energies are single points by PySCF, in the def2-TZVPD basis with density fitting, in SMD's continuum of water at 25 °C, with SMD18's radii for Br and I and at least 2 Å for each metal. Elements past Kr have def2's scalar-relativistic core potentials, and there is no other relativity, no spin–orbit coupling and no counterpoise correction. The second continuum is C-PCM, with 1.2 times the van der Waals radii (1.32 Å for H, and at least 2.4 Å for metals) and no surface tensions. The values in a vacuum are on the same structures. There most ions with two or more negative charges don't bind their last electrons, which only the basis holds in. CCSD(T) is a composite estimate of its basis limit in a vacuum, with ωB97M-V's solvation energy added: Hartree–Fock in quadruple zeta, MP2's correlation extrapolated from triple and quadruple zeta (both by PySCF), and Psi4's DLPNO-CCSD(T) less its local MP2 in triple zeta, with its normal cut-offs, but for a tight one on pairs and looser ones on triples. The bases are jun-cc-pV(n+d)Z for H, B to F and Al to Cl, cc-pwCVnZ for the d block, and aug-cc-pwCVnZ less its highest diffuse shell for the heavier p block, with core potentials from Cu on. The d block's outer cores and the heavier p block's d shells are correlated, and other cores are frozen. On 14 small reactions of ours, the local approximation was 0.014 eV (0.6% of their mean size) from canonical CCSD(T) on average, and at most 0.04 eV (3%), and bound every complex a little too weakly.", "water": "With outer waters, a water molecule's chemical potential is the step from (H₂O)₁₂ to (H₂O)₁₃, by the means of about 16 searches of each. Without them, it's that of one molecule in the continuum, at 55.34 mol/L.", "properties": "Charges, spins and Wiberg's bond orders are of ωB97M-V's orbitals in SMD, in intrinsic atomic orbitals that are built on the free atoms' Hartree–Fock orbitals. The frontier levels are that calculation's too, where the lowest empty one is often a diffuse state, and the dipole is about the centre of mass.", "tests": "Of 464 species that were searched again with twice the starts, 13 came out over 14 kJ/mol lower with outer waters, which is 2.5 powers of ten in a constant, and 13 as much higher. The largest fall was 25 kJ/mol. Of 925 searches of outer waters on ions that had several, 1 ended over 25 kJ/mol above their middle one, or the lower of two. Such a stray is left out, but wouldn't be noticed in a complex with a ligand, which nearly always has only one. In 189 reactions with no outer waters, ωB97M-V/def2-QZVPPD was 2.9 kJ/mol from the main method on average (4.2% of their free energies' mean size). In 189 reactions with no outer waters, ωB97M-V by Psi4 was 0.9 kJ/mol from the main method on average (1.3% of their free energies' mean size).", "runs": "The runs below include those on rival forms, whose warnings needn't apply to the forms that are used."}, "results": [{"model": "with 12 outer waters", "equation": "[B(OH)₃] + C₃H₄O₄ ⇌ [B(C₃H₃O₄)(OH)₂(H₂O)]", "known_error": "We found too few measured constants of this sort to check it. As a rough guide, this is the check of our binding constants. Against 553 binding constants that were measured, or follow from measured constants, ωB97M-V's values with 12 outer waters were 2.5 powers of ten off on average (50% of their mean size), with a mean error of +1.8.", "scatter": "Independent searches of one solute's outer waters scatter by about 6 kJ/mol, which here is a standard deviation of about 1.3 in the value.", "log₁₀ K of exchange": {"ωB97M-V": -3.2, "PBE0-D3(BJ)": -4.4, "r²SCAN-D4": -3.5, "CCSD(T)": -3.8}, "agreement": "The 4 methods agree in sign, and span 1.2, or 38% of ωB97M-V's value. They share the structures and the model of the water, whose errors aren't in that spread."}, {"model": "with no outer waters", "equation": "[B(OH)₃] + C₃H₄O₄ ⇌ [B(C₃H₃O₄)(OH)₂(H₂O)]", "known_error": "We found too few measured constants of this sort to check it. As a rough guide, this is the check of our binding constants. Against 553 binding constants that were measured, or follow from measured constants, ωB97M-V's values with no outer waters were 9.3 powers of ten off on average (185% of their mean size), with a mean error of +9.3.", "log₁₀ K of exchange": {"ωB97M-V": -8.6, "PBE0-D3(BJ)": -8.4, "r²SCAN-D4": -7.7, "LC-ωPBE-D3(BJ)": -8.6, "CCSD(T)": -9.2}, "agreement": "The 5 methods agree in sign, and span 1.5, or 17% of ωB97M-V's value. They share the structures and the model of the water, whose errors aren't in that spread.", "in_another_continuum": {"ωB97M-V in C-PCM": -9.3}}], "free_energy's_parts_kJ_per_mol": {"ωB97M-V energy in a vacuum": 31.4, "ωB97M-V SMD solvation": -24.8, "B3LYP-D4 nuclear motion, with spin and symmetry": 42.7, "total with no outer waters": 49.2, "ωB97M-V change to the model with outer waters": -31.2, "total with 12 outer waters": 18.0}, "species": [{"species": "[B(OH)₃]", "spin": "singlet", "coordination_number": 3, "shape": "trigonal planar", "bonds_to_the_centre": [{"donor": "OH", "B3LYP-D4_lengths_Å": [1.371, 1.371, 1.371], "ωB97M-V_bond_orders": [0.99, 0.99, 0.99]}], "ωB97M-V_charges_e": {"B": 1.02, "OH, on average": -0.34}, "most_positive_proton": {"on": "O", "ωB97M-V_charge_e": 0.425, "B3LYP-D4_bond_length_Å": 0.969}, "ωB97M-V_levels_eV": {"highest filled": -11.843, "lowest empty": 0.612}, "ωB97M-V_dipole_D": 0.02, "ωB97M-V_SMD_solvation_energy_kJ_per_mol": -45.9, "CCSD_T1_diagnostic": 0.0114, "B3LYP-D4_zero_point_energy_kJ_per_mol": 124.5, "symmetry_number": 6, "searched": {"relaxations by the learned potential": 264, "constitutions ranked by DFT": 4, "forms that DFT began to relax": 2}, "its_clusters_with_outer_waters": [{"hydrogen_bonds_given_to_the_outer_waters": 3, "hydrogen_bonds_taken_from_them": 3, "ωB97M-V_charge_on_them_e": 0.08, "B3LYP-D4_bonds_to_the_centre_Å": {"OH": [1.368, 1.369, 1.375]}, "ωB97M-V_chemical_potential_less_that_with_no_outer_waters_kJ_per_mol": 17.7}, {"hydrogen_bonds_given_to_the_outer_waters": 3, "hydrogen_bonds_taken_from_them": 3, "ωB97M-V_charge_on_them_e": 0.08, "B3LYP-D4_bonds_to_the_centre_Å": {"OH": [1.372, 1.372, 1.373]}, "ωB97M-V_chemical_potential_less_that_with_no_outer_waters_kJ_per_mol": 13.8}, {"hydrogen_bonds_given_to_the_outer_waters": 3, "hydrogen_bonds_taken_from_them": 3, "ωB97M-V_charge_on_them_e": 0.09, "B3LYP-D4_bonds_to_the_centre_Å": {"OH": [1.368, 1.373, 1.374]}, "ωB97M-V_chemical_potential_less_that_with_no_outer_waters_kJ_per_mol": 15.5}]}, {"species": "C₃H₄O₄", "spin": "singlet", "the_ligands'_movable_protons_are_on": {"carboxyl O": 2}, "most_positive_proton": {"on": "O", "ωB97M-V_charge_e": 0.434, "B3LYP-D4_bond_length_Å": 0.977}, "ωB97M-V_most_negative_donor's_charge_e": -0.59, "ωB97M-V_levels_eV": {"highest filled": -10.992, "lowest empty": 0.852}, "ωB97M-V_dipole_D": 4.01, "ωB97M-V_SMD_solvation_energy_kJ_per_mol": -56.5, "CCSD_T1_diagnostic": 0.0157, "B3LYP-D4_zero_point_energy_kJ_per_mol": 200.4, "symmetry_number": 1, "searched": {"relaxations by the learned potential": 352, "constitutions ranked by DFT": 2, "forms that DFT began to relax": 8}, "other_forms": [{"form": "C₃H₄O₄", "spin": "singlet", "the_ligands'_movable_protons_are_on": {"carboxyl O": 2}, "conformation": "closed by a hydrogen bond from an acidic OH to another of its oxygens", "free_energy_above_it_with_no_outer_waters_kJ_per_mol": {"ωB97M-V": -3.6, "PBE0-D3(BJ)": -7.9, "r²SCAN-D4": -8.0, "LC-ωPBE-D3(BJ)": -5.3}}], "forms_compared_with_outer_waters": {"about": "Each is from its own search, and as DFT left it. Their free energies are by ωB97M-V and the learned potential's vibrations, and are unsure by about 10 kJ/mol. ", "forms": [{"form": "C₃H₄O₄", "spin": "singlet", "the_ligands'_movable_protons_are_on": {"carboxyl O": 2}, "free_energy_kJ_per_mol": 0}, {"form": "C₃H₄O₄", "spin": "singlet", "the_ligands'_movable_protons_are_on": {"carboxyl O": 2}, "conformation": "closed by a hydrogen bond from an acidic OH to another of its oxygens", "free_energy_kJ_per_mol": 7}]}, "its_clusters_with_outer_waters": [{"hydrogen_bonds_given_to_the_outer_waters": 2, "hydrogen_bonds_taken_from_them": 4, "ωB97M-V_charge_on_them_e": 0.11, "ωB97M-V_chemical_potential_less_that_with_no_outer_waters_kJ_per_mol": 4.6}, {"hydrogen_bonds_given_to_the_outer_waters": 2, "hydrogen_bonds_taken_from_them": 5, "ωB97M-V_charge_on_them_e": 0.05, "ωB97M-V_chemical_potential_less_that_with_no_outer_waters_kJ_per_mol": -3.6}, {"hydrogen_bonds_given_to_the_outer_waters": 2, "hydrogen_bonds_taken_from_them": 3, "ωB97M-V_charge_on_them_e": 0.13, "ωB97M-V_chemical_potential_less_that_with_no_outer_waters_kJ_per_mol": 4.9}]}, {"species": "[B(C₃H₃O₄)(OH)₂(H₂O)]", "spin": "singlet", "coordination_number": 4, "shape": "tetrahedral", "bonds_to_the_centre": [{"donor": "carboxyl O of C₃H₃O₄", "B3LYP-D4_lengths_Å": [1.49], "ωB97M-V_bond_orders": [0.69]}, {"donor": "OH", "B3LYP-D4_lengths_Å": [1.403, 1.403], "ωB97M-V_bond_orders": [0.92, 0.92]}, {"donor": "H₂O", "B3LYP-D4_lengths_Å": [1.686], "ωB97M-V_bond_orders": [0.46]}], "ωB97M-V_charges_e": {"B": 0.94, "C₃H₃O₄": -0.48, "OH, on average": -0.38, "H₂O": 0.31}, "the_ligands'_movable_protons_are_on": {"carboxyl O": 1}, "most_positive_proton": {"on": "O", "ωB97M-V_charge_e": 0.454, "B3LYP-D4_bond_length_Å": 0.975}, "ωB97M-V_levels_eV": {"highest filled": -10.834, "lowest empty": 0.601}, "ωB97M-V_dipole_D": 11.36, "ωB97M-V_SMD_solvation_energy_kJ_per_mol": -127.2, "CCSD_T1_diagnostic": 0.0145, "B3LYP-D4_zero_point_energy_kJ_per_mol": 327.1, "symmetry_number": 1, "searched": {"relaxations by the learned potential": 220, "constitutions ranked by DFT": 9, "forms that DFT began to relax": 9}, "other_forms": [{"form": "[B(C₃H₃O₄)(OH)₂]", "spin": "singlet", "shape": "trigonal planar", "donors": {"carboxyl O of C₃H₃O₄": 1, "OH": 2}, "the_ligands'_movable_protons_are_on": {"carboxyl O": 1}, "free_energy_above_it_with_no_outer_waters_kJ_per_mol": {"ωB97M-V": -15.1, "PBE0-D3(BJ)": -12.7, "r²SCAN-D4": -9.6, "LC-ωPBE-D3(BJ)": -13.1}}, {"form": "[B(C₃H₂O₄)(OH)]", "spin": "singlet", "shape": "trigonal planar", "donors": {"carboxyl O of C₃H₂O₄": 2, "OH": 1}, "free_energy_above_it_with_no_outer_waters_kJ_per_mol": {"ωB97M-V": -11.1, "PBE0-D3(BJ)": -10.3, "r²SCAN-D4": -4.2, "LC-ωPBE-D3(BJ)": -11.8}}], "B3LYP-D4_atoms_Å": "B 0.000 0.000 0.000; O 0.215 2.427 5.635; C 0.357 1.545 4.805; O 0.842 0.362 5.149; C -0.021 1.771 3.351; C 0.202 0.637 2.378; O -0.129 0.936 1.152; O 0.654 -0.459 2.719; H -1.086 2.054 3.317; H 0.528 2.655 2.989; O 1.147 -0.806 -0.059; O -0.327 0.719 -1.159; O -1.260 -1.066 0.344; H -1.210 -1.882 -0.186; H 1.359 -1.193 0.805; H -0.066 0.251 -1.965; H -2.148 -0.692 0.195; H 0.885 -0.219 4.334", "forms_compared_with_outer_waters": {"about": "Each is from its own search, and as DFT left it. Their free energies are by ωB97M-V and the learned potential's vibrations, and are unsure by about 10 kJ/mol. ", "forms": [{"form": "[B(C₃H₃O₄)(OH)₂(H₂O)]", "spin": "singlet", "shape": "tetrahedral", "donors": {"carboxyl O of C₃H₃O₄": 1, "OH": 2, "H₂O": 1}, "the_ligands'_movable_protons_are_on": {"carboxyl O": 1}, "free_energy_kJ_per_mol": 0}, {"form": "[B(C₃H₃O₄)(OH)₂]", "spin": "singlet", "shape": "trigonal planar", "donors": {"carboxyl O of C₃H₃O₄": 1, "OH": 2}, "the_ligands'_movable_protons_are_on": {"carboxyl O": 1}, "free_energy_kJ_per_mol": 15}]}, "its_clusters_with_outer_waters": [{"hydrogen_bonds_given_to_the_outer_waters": 3, "hydrogen_bonds_taken_from_them": 5, "ωB97M-V_charge_on_them_e": 0.06, "B3LYP-D4_bonds_to_the_centre_Å": {"carboxyl O of C₃H₃O₄": [1.514], "OH": [1.43, 1.438], "H₂O": [1.535]}, "ωB97M-V_chemical_potential_less_that_with_no_outer_waters_kJ_per_mol": -13.6}], "the_first_cluster's_B3LYP-D4_atoms_Å": "B 0.000 0.000 0.000; O 1.402 1.551 5.707; C 1.712 1.188 4.576; O 2.812 0.496 4.374; C 0.863 1.543 3.375; C 1.044 0.680 2.146; O 0.085 0.800 1.282; O 2.034 -0.046 1.996; H -0.194 1.569 3.669; H 1.131 2.577 3.089; O 1.204 -0.024 -0.770; O -1.101 0.583 -0.718; O -0.319 -1.423 0.477; H -0.467 -2.062 -0.302; H 1.952 -0.374 -0.263; H -1.290 0.095 -1.549; H -1.144 -1.468 1.111; H 2.814 0.180 3.418; O -1.253 -0.768 -3.166; H -1.922 -0.675 -3.860; H -0.468 -0.232 -3.450; O -0.399 2.909 -2.079; H -1.208 3.282 -2.460; H -0.706 2.158 -1.518; O 0.961 -2.145 5.028; H 1.607 -1.835 4.375; H 1.215 -1.695 5.866; O -3.342 0.833 0.834; H -2.580 0.795 0.203; H -4.132 0.691 0.290; O 1.449 -0.709 7.381; H 1.600 0.164 6.958; H 2.239 -0.883 7.916; O -1.111 -0.495 8.355; H -1.167 -0.239 9.288; H -0.151 -0.612 8.160; O 0.977 0.794 -3.399; H 0.543 1.645 -3.174; H 1.218 0.449 -2.508; O -1.523 -1.078 4.558; H -0.609 -1.438 4.676; H -1.512 -0.207 5.022; O -2.343 -1.445 2.006; H -2.058 -1.253 2.937; H -2.818 -0.638 1.690; O -0.756 -2.930 -1.588; H -0.924 -2.234 -2.271; H 0.030 -3.409 -1.892; O -2.600 -2.367 6.847; H -2.134 -1.790 7.487; H -2.310 -2.007 5.981; O -1.432 1.214 6.151; H -1.418 0.708 6.994; H -0.504 1.495 6.031"}], "run_times": ["a search by a learned potential (OrbMol-v2, with a cheap continuum), with single points by B3LYP-D4 in C-PCM water in PySCF, 3 runs (3 to 11 atoms): 18 to 197 s each on 8 vCPUs (AMD EPYC).", "relaxation of the likeliest forms by B3LYP-D4 in C-PCM water, in PySCF, 4 runs (3 to 11 atoms): 17 to 144 s each on 4 vCPUs (AMD EPYC).", "a search by a learned potential (OrbMol-v2, with a cheap continuum), with single points and forces by B3LYP-D4 in C-PCM water in PySCF, 2 runs (10 to 11 atoms): 71 to 156 s each on 8 vCPUs (AMD EPYC).", "vibrations by B3LYP-D4 in C-PCM water, in PySCF, 5 runs (3 to 12 atoms): 5 to 415 s each on 4 vCPUs (AMD EPYC).", "def2-TZVPD single points in PySCF, in four functionals in SMD water, and in ωB97M-V also in C-PCM and a vacuum, 12 runs (3 to 18 atoms): 11 to 514 s each on 4 vCPUs (AMD EPYC, Intel Xeon).", "a search for forms with more bound waters by a learned potential (OrbMol-v2, with a cheap continuum), with single points by B3LYP-D4 in C-PCM water in PySCF (10 atoms): 23 s on 8 vCPUs (AMD EPYC).", "a search of outer waters by a learned potential (OrbMol-v2, with a cheap continuum), 11 runs (43 to 54 atoms): 538 to 1,507 s each on 32 vCPUs (AMD EPYC).", "relaxation with outer waters by B3LYP-D4 in C-PCM water, in PySCF, 11 runs (43 to 54 atoms): 279 to 1,270 s each on 16 vCPUs (AMD EPYC, Intel Xeon).", "vibrations with outer waters by B3LYP-D4 in C-PCM water, in PySCF, 8 runs (43 to 54 atoms): 958 to 2,318 s each on 32 vCPUs (AMD EPYC).", "def2-TZVPD single points in PySCF, in three functionals in SMD water, 3 runs (43 atoms): 969 to 1,005 s each on 8 vCPUs (AMD EPYC, Intel Xeon).", "def2-TZVPD single points in PySCF, in three functionals in SMD water, 7 runs (47 to 51 atoms): 655 to 1,094 s each on 16 vCPUs (AMD EPYC, Intel Xeon).", "a search by a learned potential (OrbMol-v2, with a cheap continuum), with single points and forces by B3LYP-D4 in C-PCM water in PySCF (18 atoms): 179 s on 16 vCPUs (AMD EPYC).", "relaxation of the likeliest forms by B3LYP-D4 in C-PCM water, in PySCF (18 atoms): 246 s on 8 vCPUs (AMD EPYC).", "vibrations by B3LYP-D4 in C-PCM water, in PySCF, 2 runs (15 to 18 atoms): 114 to 230 s each on 16 vCPUs (AMD EPYC).", "def2-TZVPD single points in PySCF, in three functionals in SMD water (54 atoms): 786 s on 32 vCPUs (AMD EPYC)."]}